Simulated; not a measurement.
{"formula": "ReTeS", "space_group": "F-43m", "property": "Seebeck coefficient against doping and temperature", "of": {"carriers": "holes"}, "method": {"name": "Boltzmann equation at a constant relaxation time, on HSE06's bands with spin–orbit coupling, as our own script fitted them to its levels and r²SCAN's", "program": "The DFT code and BoltzTraP2 26.3.1", "known_error": "In our tests on five undoped semimetals at 300 K, it had the wrong sign in two, and missed the measured coefficients by 8 to 79 μV/K, while it gave another, Fe₂VAl, a false gap of about 1 eV. In later tests with the DFT code on ScAs and WSi₂, whose bands overlap by over 1 eV, it had the right signs, and missed their small coefficients by up to 7 μV/K. In our tests on 16 doped crystals with gaps under 1 eV in r²SCAN, it missed 66 measured coefficients by 20 μV/K in the median, and nine in ten by under 70."}, "notes": ["BoltzTraP2 interpolated the bands from 42 k-points that symmetry leaves distinct, and misses further points near the edges by about 5 meV.", "The undoped values hang on the gap, and the coefficient above all on the assumption that electrons and holes have the same relaxation time. At 300 K they hold only for a perfect crystal, since a real one's defects can outnumber so few carriers.", "Each mass is that of one parabolic band with as many holes and the same conductivity or Seebeck coefficient. Those are of the holes alone, and count the undoped crystal's own among them.", "While one sign of carrier conducts, the coefficient depends on how the relaxation time changes with energy, and not on its length. The second set of values has scattering in proportion to the density of states, which in doped crystals missed measurements by more, nearly always falling short, and sometimes had the wrong sign.", "The highest power factor is sought among the dopings of 10¹⁷ to 10²¹ per cm³ that give the coefficient the carriers' own sign, and leave the Fermi level within 0.5 eV of the gap.", "Doping only moves the Fermi level in the static crystal's bands, which is crude at 10²¹ per cm³. Phonon drag and polarons are left out, and whether the crystal can be so doped or so heated isn't calculated.", "The remaining notes are on the crystal's structure and ground state.", "With spin–orbit coupling a gap in r²SCAN is usually too narrow, so it needn't be nearer the real one than the gap without."], "caution": "Some of these results are doubtful; see the notes after them.", "structure": {"cell": {"a": 10.136}, "sites": [["Re", "16e", 0.0973, 0.0973, 0.0973], ["Te", "16e", 0.3723, 0.3723, 0.3723], ["S", "16e", 0.8716, 0.8716, 0.8716]], "relaxed_in": "r²SCAN", "starting_structure": "a measured one from the Crystallography Open Database"}, "values": {"net_doping_per_cm3": [1e+18, 1e+19, 1e+20, 1e+21], "seebeck_coefficient_microvolt_per_K": {"300 K": [421, 228, 76, null], "600 K": [326, 309, 136, null], "900 K": [229, 268, 179, null]}, "seebeck_coefficient_with_scattering_by_density_of_states_microvolt_per_K": {"300 K": [375, 185, 49, null], "600 K": [369, 264, 95, null], "900 K": [273, 260, 130, null]}, "conductivity_over_relaxation_time_1e18_per_ohm_m_s": {"300 K": [0.077, 0.77, 7.4, null], "600 K": [0.14, 0.75, 7.2, null], "900 K": [0.84, 1.2, 7.0, null]}, "undoped_seebeck_coefficient_microvolt_per_K": {"300 K": 128, "600 K": 198, "900 K": 221}, "undoped_seebeck_coefficient_with_scattering_by_density_of_states_microvolt_per_K": {"300 K": 422, "600 K": 337, "900 K": 274}, "undoped_conductivity_over_relaxation_time_1e18_per_ohm_m_s": {"300 K": 0.00057, "600 K": 0.1, "900 K": 0.82}, "undoped_carriers_of_each_sign_per_cm3": {"300 K": 4300000000000000.0, "600 K": 9.8e+17, "900 K": 9.5e+18}, "fermi_level_below_the_valence_band_top_eV": {"300 K": [-0.06, 0.0, 0.13, null], "600 K": [-0.15, -0.05, 0.11, null], "900 K": [-0.13, -0.1, 0.08, null]}, "conductivity_mass_in_electron_masses": {"300 K": [0.37, 0.37, 0.38, null], "600 K": [0.38, 0.38, 0.39, null], "900 K": [0.39, 0.4, 0.41, null]}, "seebeck_mass_in_electron_masses": {"300 K": [0.57, 0.57, 0.57, null], "600 K": [0.57, 0.57, 0.57, null], "900 K": [0.58, 0.58, 0.58, null]}, "highest_power_factor_over_relaxation_time_1e10_W_per_m_K2_s": {"300 K": 4.9, "600 K": 13, "900 K": 24}, "doping_at_that_power_factor_per_cm3": {"300 K": 4e+19, "600 K": 1e+20, "900 K": 2e+20}, "seebeck_coefficient_at_that_power_factor_microvolt_per_K": {"300 K": 134, "600 K": 136, "900 K": 135}, "gap_of_these_bands_eV": 0.43}, "ground_state": {"method": "r²SCAN", "program": "dft", "energy_above_hull_meV_per_atom": 0, "magnetic_order": "none"}, "notes_on_the_results": {"notes": ["The bands are r²SCAN's, corrected by a fit to HSE06's own levels at 33 k-points. Near the edges the fit misses a point that is left out of it by about 2 meV, on average.", "The bands have a gap of 0.43 eV, against a gap of 0.12 eV in r²SCAN with spin–orbit coupling. HSE06 was made self-consistent on a thin k-mesh, which can widen a narrow gap by about 0.05 eV.", "Within 0.3 eV of their top, the valence bands have maxima at Γ (one valley, shared by 2 bands).", "The undoped crystal's own electrons and holes change the coefficient by 10 μV/K or more up to 10¹⁸ per cm³ at 600 K and up to 10¹⁹ at 900 K, and the second set's often at heavier doping and lower temperature too. Those values hang on the gap, and on giving electrons and holes the same relaxation time.", "A null Seebeck coefficient at one doping is where the Fermi level would lie over 0.5 eV beyond the gap, which wasn't calculated.", "The remaining notes are on the crystal's structure and ground state.", "In r²SCAN, a gap as narrow as this crystal's is often half the real one, or less."]}, "run_times": {"this_property": ["r²SCAN+SOC single point with band energies, 3 runs (12 atoms, 4×4×4 k-mesh): from 15 s (bands at 16 k-points) to 35 s (bands at 62 k-points) on 16 vCPUs (AMD EPYC), summing to 66 s.", "r²SCAN+SOC single point with band energies (12 atoms, 4×4×4 k-mesh, bands at 3 k-points): 23 s on 4 vCPUs (AMD EPYC).", "Gaussian-process model of a hybrid's correction to the bands, 3 runs: 2 s each on 4 vCPUs, summing to 6 s.", "HSE06+SOC single point with band energies, 2 runs (12 atoms, 16 k-points, light settings): 2.6 min (bands at 12 k-points) and 3.6 min (bands at 18 k-points) on 16 vCPUs (AMD EPYC).", "BoltzTraP2, band interpolation and Boltzmann transport (12 atoms, 20 bands, 42 irreducible k-points): 7 s on 4 vCPUs (Intel Xeon).", "BoltzTraP2, band interpolation and search for valleys (12 atoms, 20 bands, 42 irreducible k-points): 3 s on 4 vCPUs (Intel Xeon).", "Together these used 2.0 vCPU-hours."]}}